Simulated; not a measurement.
{"formula": "K2Pt(NO2)4Br2", "space_group": "P2_1/c", "property": "relaxed structure and formation energy", "method": {"name": "r²SCAN", "program": "dft", "known_error": "On oxides and halides in our tests, it missed measured formation enthalpies by 0.07 eV per atom and volumes by 1% on average. Its competing phases and elements may have used one too. Put on one zero, their energies agreed within 0.13 meV per atom in nine of ten, but about one magnetic run in fifty ended in another state."}, "notes": ["A learned potential took the relaxation's first steps, and DFT finished it. No distortion of lower symmetry was looked for, except any that an order of spins or orbitals brings, so the crystal may be unstable against one.", "The values with spin–orbit coupling rest on a further run, with no atom moved. All the others leave it out.", "The hull is built from a list of measured and predicted phases of these elements, in the same method. Most of those were relaxed by a learned potential and then loosely by DFT, which in a few left the potential's cell as it was.", "In our tests the cohesive energies of 22 transition metals missed by 0.4 eV per atom on average, and a compound carries its elements' errors in proportion.", "A label such as N1 counts that element's sites, in the structure's order.", "Our list of phases has no other structure of this formula, so none was compared.", "In our tests on compounds of Rh, Ir, Pd, Pt or Au with oxygen or a halogen, the gap in r²SCAN was typically 30 to 50% narrower than HSE06's, which may itself be too wide."], "values": {"formation_energy_eV_per_atom": -0.723, "energy_above_hull_meV_per_atom": 21, "cohesive_energy_eV_per_atom": 3.78, "band_gap_eV": 2.2, "gap_is_direct": false, "least_direct_gap_eV": 2.3, "density_g_per_cm3": 3.56, "volume_Å3_per_atom": 16.91, "magnetic_order": "none", "formation_energy_with_spin_orbit_eV_per_atom": -0.723, "band_gap_with_spin_orbit_eV": 2.17, "least_direct_gap_with_spin_orbit_eV": 2.31, "dimensions_of_bonding": 3, "is_polar": false, "nearest_neighbours_Å": {"N–O": 1.22, "Pt–N": 2.1, "Pt–Br": 2.48, "K–O": 2.78}, "neighbours": {"K": "8 O at 2.78 to 3.13 Å and 3 Br (1 at 3.43, 1 at 3.46 and 1 at 3.53 Å)", "Pt": "4 N at 2.10 Å and 2 Br at 2.48 Å [PtN₄Br₂ octahedron, angles 87 to 93°]", "N1 and N2": "2 O at 1.22 Å (122° apart) and 1 Pt at 2.10 Å", "Br": "1 Pt at 2.48 Å and 3 K (1 at 3.43, 1 at 3.46 and 1 at 3.53 Å)", "O1, O2, O3 and O4": "1 N at 1.22 Å and 2 K at 2.78 to 3.13 Å"}, "shortest_distances_of_other_pairs_Å": {"K–N": 3.42}, "lowest_mixture_of_other_formulas": [{"formula": "KNO3", "space_group": "Pnma", "share_of_atoms": 0.588, "formation_energy_eV_per_atom": -1.059, "structure_is_from": "the Materials Project"}, {"formula": "PtBr4", "space_group": "Pbca", "share_of_atoms": 0.147, "formation_energy_eV_per_atom": -0.339, "structure_is_by_analogy": true}, {"formula": "N2", "space_group": "Pa-3", "share_of_atoms": 0.088, "formation_energy_eV_per_atom": -0.016, "structure_is_from": "the Materials Project"}, {"formula": "N2O4", "space_group": "Im-3", "share_of_atoms": 0.088, "formation_energy_eV_per_atom": -0.176, "structure_is_from": "the Materials Project"}, {"formula": "PtO2", "space_group": "Pnnm", "share_of_atoms": 0.088, "formation_energy_eV_per_atom": -0.625, "structure_is_from": "the Materials Project"}], "energy_above_that_mixture_meV_per_atom": 21}, "structure": {"cell": {"a": 7.34, "b": 9.383, "c": 9.502, "beta": 118.53}, "sites": [["K", "4e", 0.322, 0.0365, 0.654], ["Pt", "2a", 0, 0, 0], ["N", "4e", 0.1161, 0.0332, 0.2466], ["N", "4e", 0.1517, 0.6965, 0.5339], ["Br", "4e", 0.2996, 0.1275, 0.0055], ["O", "4e", 0.0045, 0.5737, 0.2071], ["O", "4e", 0.055, 0.7051, 0.9451], ["O", "4e", 0.3, 0.0131, 0.3392], ["O", "4e", 0.331, 0.7102, 0.64]], "relaxed_in": "r²SCAN", "before_relaxation": {"source": "a calculated one from the Materials Cloud three-dimensional crystals database, as copied in the data set Massive Atomic Diversity", "space_group": "P2_1/c", "cell": {"a": 7.301, "b": 9.352, "c": 9.494, "beta": 118.75}, "sites": [["K", "4e", 0.323, 0.0381, 0.6545], ["Pt", "2a", 0, 0, 0], ["N", "4e", 0.1154, 0.0331, 0.2454], ["N", "4e", 0.1513, 0.6961, 0.5348], ["Br", "4e", 0.3019, 0.1258, 0.0071], ["O", "4e", 0.0074, 0.5737, 0.2091], ["O", "4e", 0.052, 0.7042, 0.9468], ["O", "4e", 0.3013, 0.0129, 0.3394], ["O", "4e", 0.3336, 0.7094, 0.6404]]}}, "notes_on_the_results": {"notes": ["The formation energy is relative to bcc K, fcc Pt, N₂ molecules, solid Br₂ and O₂ molecules.", "No moments survive from a start with parallel spins.", "The band gap is indirect, from the zone-boundary point k = (0.5, 0, −0.5) to Γ. The least direct gap lies at Γ. Here k is in the reciprocal axes of the conventional cell."]}, "run_times": {"relaxation_and_ground_state": ["The learned potential PET-MAD, first guess at the structure, which DFT may not use (34 atoms): 13 s on 4 vCPUs (AMD EPYC).", "r²SCAN single point, 2 runs (34 atoms): 12 s (20 k-points, spin-polarised) and 15 s (72 k-points) on 16 vCPUs (AMD EPYC).", "r²SCAN single point (34 atoms, 12 k-points): 20 s on 4 vCPUs (AMD EPYC).", "r²SCAN relaxation (34 atoms, 20 k-points, 6 steps): 20 s on 16 vCPUs (AMD EPYC).", "r²SCAN single point with band energies, 2 runs (34 atoms, 20 k-points): 12 s (bands at 19 k-points) and 51 s (bands at 69 k-points) on 16 vCPUs (AMD EPYC).", "r²SCAN+SOC single point with band energies (34 atoms, 12 k-points, bands at 13 k-points): 25 s on 16 vCPUs (AMD EPYC).", "Together these used 38 vCPU-minutes."]}}